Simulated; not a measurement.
{"series": "HfBr2*, on the clean faces of conductors", "what_changes": "the face", "about": "These values are gathered from the members' own records, and the series may have further members that aren't given here. A pair of members is compared in the methods that have both. The methods disagree on it if two put it in opposite orders, each by more than any stated margin, and it's otherwise too close to tell if one is within that margin. Signs are counted likewise. A percentage is null where the mean size is within the margin. Agreement between methods doesn't show that they're right.", "quantities": [{"quantity": "the energy of Hf(solid) + 2 HBr(g) → HfBr2* + H2(g), in eV", "methods_and_checks": ["Plane-wave PAW DFT. rev-vdW-DF2 made the structures and vibrations, from starts that learned potentials proposed, and r²SCAN+rVV10, optB88-vdW and RPBE are single points on those structures. optB88-vdW is close kin to rev-vdW-DF2, so their agreement shows little, and RPBE has no dispersion, so it binds large fragments too weakly. A star marks what is adsorbed. Each fragment is alone in its cell on a clean face, where a film that grows is crowded and rough. Energies are electronic, with no zero-point energy unless they say so. Against 9 binding energies of H, O and small molecules on Ru, Rh and Ir, derived from measurements, the mean absolute error was 0.33 eV (29% of the mean size) in rev-vdW-DF2, 0.49 (43%) in r²SCAN+rVV10, 0.33 (29%) in optB88-vdW and 0.29 (25%) in RPBE. In rev-vdW-DF2, all of them were too strong. RPBE's error is mostly that of NH₃ and two alkanes, which it binds too weakly or not at all. In rev-vdW-DF2, 7 differences between them of over 0.2 eV (0.61 on average) were 25% off, and 100% had the right sign. So rev-vdW-DF2 missed our pass mark (0.2 eV and 25%, with differences under 50% off and 85% right in sign). Trends between faces are barely tested. No measured case had a halogen, a precursor or a large ligand, or was on Mo or a compound. In all 26 whole reactions that were checked against tabulated enthalpies (of metal halides, carbonyls and RuO₄), all four methods put the way from the gaseous precursor to the film too far uphill, by a mean 1.6 to 1.9 eV a molecule (47% to 57% of the mean size). Their spread doesn't show this error, and how it's shared among the steps is unknown."], "members": [{"member": "HfN(100)", "rev-vdW-DF2": -4.29, "r²SCAN+rVV10": -4.79, "optB88-vdW": -4.57, "RPBE": -3.37}, {"member": "HfSi(210)", "rev-vdW-DF2": -4.19, "r²SCAN+rVV10": -4.44, "optB88-vdW": -4.31, "RPBE": -3.41}], "agreement": {"margin": 0.05, "all methods but RPBE": {"on_each_member's_sign": {"agree": 2, "disagree": 0}, "on_each_pair's_order": {"agree": 1, "disagree": 0}}, "all methods": {"on_each_member's_sign": {"agree": 2, "disagree": 0}, "on_each_pair's_order": {"agree": 0, "disagree": 0, "too_close_to_tell": 1}}, "r²SCAN+rVV10 against rev-vdW-DF2": {"on_each_member's_sign": {"agree": 2, "disagree": 0}, "on_each_pair's_order": {"agree": 1, "disagree": 0}, "mean_difference": -0.375, "mean_absolute_difference_as_percent_of_the_mean_size": 8.8, "mean_absolute_difference_in_changes_between_members_as_percent_of_their_mean_size": 250.0}, "optB88-vdW against rev-vdW-DF2": {"on_each_member's_sign": {"agree": 2, "disagree": 0}, "on_each_pair's_order": {"agree": 1, "disagree": 0}, "mean_difference": -0.2, "mean_absolute_difference_as_percent_of_the_mean_size": 4.7, "mean_absolute_difference_in_changes_between_members_as_percent_of_their_mean_size": 160.0}, "RPBE against rev-vdW-DF2": {"on_each_member's_sign": {"agree": 2, "disagree": 0}, "on_each_pair's_order": {"agree": 0, "disagree": 0, "too_close_to_tell": 1}, "mean_difference": 0.85, "mean_absolute_difference_as_percent_of_the_mean_size": 20.0, "mean_absolute_difference_in_changes_between_members_as_percent_of_their_mean_size": 140.0}}}]}